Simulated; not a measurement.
{"formula": "Sr6Ni5O15", "space_group": "R32", "property": "infrared spectrum", "method": {"name": "r²SCAN+U (U = 2.4 eV on Ni), from the harmonic vibrations at Γ and the Born charges, with those charges from Berry phases, and with the electronic permittivity in HSE06", "program": "dft", "known_error": "In our tests of r²SCAN on 200 measured infrared and Raman lines of 41 crystals, half of the frequencies were within 1.6% and nine in ten within 7%, soft ones worst, but no intensity was compared with a measurement; none of those tests was on a magnet."}, "notes": ["In our tests HSE06's electronic permittivity was 5% below the measured one in MnO, and 7 to 25% below PBEsol+U's in four oxides.", "By symmetry, the optical modes are 11A1, seen in Raman spectra alone; 14A2, seen in infrared spectra alone; and 25E, seen in both Raman and infrared spectra.", "Only a few kinds of bond are examined in naming a mode's motion, so it may also stretch others.", "The lines are at their harmonic, transverse frequencies. Stability away from Γ wasn't calculated. Intensities are areas, averaged over directions and for a mole of the formula as it's written. A relative one has the largest as 100, and is null where symmetry forbids the line. Brackets give the direction of the field that is absorbed. Only the main shares of the kinetic energy are given.", "The remaining notes are on the crystal's structure and ground state.", "In our tests on oxides of divalent Mn or Ni, the gap in r²SCAN with a U was mostly too narrow, by up to 1.8 eV.", "r²SCAN+U can choose the wrong magnetic order, or give one to a crystal that really has none."], "caution": "Some of these results are doubtful; see the notes after them.", "structure": {"cell": {"a": 9.435, "c": 12.535}, "sites": [["Sr", "9d", 0.3534, 0, 0], ["Sr", "9e", 0.6648, 0, 0.5], ["Ni", "3a", 0, 0, 0], ["Ni", "6c", 0, 0, 0.2091], ["Ni", "6c", 0, 0, 0.4046], ["O", "9e", 0.1507, 0, 0.5], ["O", "18f", 0.0101, 0.8508, 0.6872], ["O", "18f", 0.0193, 0.1643, 0.1232]], "relaxed_in": "r²SCAN+U (U = 2.4 eV on Ni)", "starting_structure": "a guess, made by putting other elements into another crystal's structure, and relaxing or resizing it with learned potentials"}, "values": {"infrared_active_lines": 39, "strongest_line_cm-1": 569, "its_intensity_km_per_mol": 2362, "total_intensity_km_per_mol": 14503, "highest_polar_longitudinal_frequency_cm-1": 697, "lines": [{"frequency_cm-1": 81, "symmetry": "E (⊥ c)", "relative_intensity": 6, "raman_active": true, "kinetic_energy": "Sr 88%"}, {"frequency_cm-1": 84, "symmetry": "A2 (∥ c)", "relative_intensity": 6, "raman_active": false, "kinetic_energy": "Sr 60%, O 33%"}, {"frequency_cm-1": 103, "symmetry": "A1", "relative_intensity": null, "raman_active": true, "kinetic_energy": "Sr 97%"}, {"frequency_cm-1": 105, "symmetry": "E (⊥ c)", "relative_intensity": 0, "raman_active": true, "kinetic_energy": "Sr 94%"}, {"frequency_cm-1": 110, "symmetry": "A2 (∥ c)", "relative_intensity": 10, "raman_active": false, "kinetic_energy": "Sr 75%"}, {"frequency_cm-1": 119, "symmetry": "E (⊥ c)", "relative_intensity": 6, "raman_active": true, "kinetic_energy": "Sr 78%"}, {"frequency_cm-1": 133, "symmetry": "E (⊥ c)", "relative_intensity": 0, "raman_active": true, "kinetic_energy": "Sr 48%, Ni 39%"}, {"frequency_cm-1": 145, "symmetry": "A2 (∥ c)", "relative_intensity": 0, "raman_active": false, "kinetic_energy": "Sr 93%"}, {"frequency_cm-1": 154, "symmetry": "A2 (∥ c)", "relative_intensity": 0, "raman_active": false, "kinetic_energy": "Sr 45%, Ni 28%, O 27%"}, {"frequency_cm-1": 160, "symmetry": "A1", "relative_intensity": null, "raman_active": true, "kinetic_energy": "Sr 83%"}, {"frequency_cm-1": 160, "symmetry": "E (⊥ c)", "relative_intensity": 12, "raman_active": true, "kinetic_energy": "Sr 84%"}, {"frequency_cm-1": 164, "symmetry": "A2 (∥ c)", "relative_intensity": 5, "raman_active": false, "kinetic_energy": "O 48%, Sr 40%"}, {"frequency_cm-1": 168, "symmetry": "E (⊥ c)", "relative_intensity": 6, "raman_active": true, "kinetic_energy": "O 41%, Ni 31%, Sr 27%"}, {"frequency_cm-1": 181, "symmetry": "E (⊥ c)", "relative_intensity": 53, "raman_active": true, "kinetic_energy": "O 37%, Sr 37%, Ni 26%"}, {"frequency_cm-1": 187, "symmetry": "E (⊥ c)", "relative_intensity": 28, "raman_active": true, "kinetic_energy": "Sr 50%, Ni 30%, O 20%"}, {"frequency_cm-1": 198, "symmetry": "E (⊥ c)", "relative_intensity": 2, "raman_active": true, "kinetic_energy": "Ni 47%, O 36%, Sr 17%"}, {"frequency_cm-1": 199, "symmetry": "A1", "relative_intensity": null, "raman_active": true, "kinetic_energy": "O 79%, Sr 18%"}, {"frequency_cm-1": 211, "symmetry": "A2 (∥ c)", "relative_intensity": 50, "raman_active": false, "kinetic_energy": "Ni 51%, Sr 28%, O 21%"}, {"frequency_cm-1": 213, "symmetry": "E (⊥ c)", "relative_intensity": 0, "raman_active": true, "kinetic_energy": "O 63%, Ni 20%, Sr 17%"}, {"frequency_cm-1": 231, "symmetry": "A2 (∥ c)", "relative_intensity": 3, "raman_active": false, "kinetic_energy": "O 88%"}, {"frequency_cm-1": 253, "symmetry": "A1", "relative_intensity": null, "raman_active": true, "kinetic_energy": "O 51%, Ni 48%"}, {"frequency_cm-1": 272, "symmetry": "E (⊥ c)", "relative_intensity": 2, "raman_active": true, "kinetic_energy": "O 84%"}, {"frequency_cm-1": 297, "symmetry": "A2 (∥ c)", "relative_intensity": 25, "raman_active": false, "kinetic_energy": "O 66%, Ni 33%", "motion": "stretches Ni–O"}, {"frequency_cm-1": 311, "symmetry": "E (⊥ c)", "relative_intensity": 0, "raman_active": true, "kinetic_energy": "O 60%, Ni 38%"}, {"frequency_cm-1": 325, "symmetry": "A1", "relative_intensity": null, "raman_active": true, "kinetic_energy": "O 99%"}, {"frequency_cm-1": 331, "symmetry": "A2 (∥ c)", "relative_intensity": 0, "raman_active": false, "kinetic_energy": "O 100%"}, {"frequency_cm-1": 365, "symmetry": "E (⊥ c)", "relative_intensity": 2, "raman_active": true, "kinetic_energy": "O 90%"}, {"frequency_cm-1": 391, "symmetry": "E (⊥ c)", "relative_intensity": 0, "raman_active": true, "kinetic_energy": "O 81%, Ni 19%"}, {"frequency_cm-1": 405, "symmetry": "E (⊥ c)", "relative_intensity": 6, "raman_active": true, "kinetic_energy": "O 71%, Ni 29%"}, {"frequency_cm-1": 415, "symmetry": "E (⊥ c)", "relative_intensity": 0, "raman_active": true, "kinetic_energy": "O 88%", "motion": "stretches Ni–O"}, {"frequency_cm-1": 422, "symmetry": "A2 (∥ c)", "relative_intensity": 6, "raman_active": false, "kinetic_energy": "O 70%, Ni 30%"}, {"frequency_cm-1": 426, "symmetry": "A1", "relative_intensity": null, "raman_active": true, "kinetic_energy": "O 66%, Ni 34%"}, {"frequency_cm-1": 428, "symmetry": "E (⊥ c)", "relative_intensity": 0, "raman_active": true, "kinetic_energy": "O 94%"}, {"frequency_cm-1": 442, "symmetry": "E (⊥ c)", "relative_intensity": 0, "raman_active": true, "kinetic_energy": "O 90%"}, {"frequency_cm-1": 450, "symmetry": "E (⊥ c)", "relative_intensity": 3, "raman_active": true, "kinetic_energy": "O 83%, Ni 17%"}, {"frequency_cm-1": 476, "symmetry": "A2 (∥ c)", "relative_intensity": 93, "raman_active": false, "kinetic_energy": "O 60%, Ni 40%", "motion": "stretches Ni–O"}, {"frequency_cm-1": 499, "symmetry": "A1", "relative_intensity": null, "raman_active": true, "kinetic_energy": "O 69%, Ni 31%"}, {"frequency_cm-1": 501, "symmetry": "E (⊥ c)", "relative_intensity": 0, "raman_active": true, "kinetic_energy": "O 89%", "motion": "stretches Ni–O"}, {"frequency_cm-1": 511, "symmetry": "A1", "relative_intensity": null, "raman_active": true, "kinetic_energy": "O 64%, Ni 35%", "motion": "stretches Ni–O"}, {"frequency_cm-1": 569, "symmetry": "A2 (∥ c)", "relative_intensity": 100, "raman_active": false, "kinetic_energy": "O 65%, Ni 34%", "motion": "stretches Ni–O"}, {"frequency_cm-1": 576, "symmetry": "E (⊥ c)", "relative_intensity": 8, "raman_active": true, "kinetic_energy": "O 99%", "motion": "stretches Ni–O"}, {"frequency_cm-1": 591, "symmetry": "E (⊥ c)", "relative_intensity": 5, "raman_active": true, "kinetic_energy": "O 87%", "motion": "stretches Ni–O"}, {"frequency_cm-1": 603, "symmetry": "A2 (∥ c)", "relative_intensity": 4, "raman_active": false, "kinetic_energy": "O 99%", "motion": "stretches Ni–O"}, {"frequency_cm-1": 623, "symmetry": "A1", "relative_intensity": null, "raman_active": true, "kinetic_energy": "O 91%", "motion": "stretches Ni–O"}, {"frequency_cm-1": 625, "symmetry": "E (⊥ c)", "relative_intensity": 36, "raman_active": true, "kinetic_energy": "O 70%, Ni 30%", "motion": "stretches Ni–O"}, {"frequency_cm-1": 637, "symmetry": "E (⊥ c)", "relative_intensity": 79, "raman_active": true, "kinetic_energy": "O 73%, Ni 27%", "motion": "stretches Ni–O"}, {"frequency_cm-1": 649, "symmetry": "E (⊥ c)", "relative_intensity": 31, "raman_active": true, "kinetic_energy": "O 82%, Ni 18%", "motion": "stretches Ni–O"}, {"frequency_cm-1": 655, "symmetry": "A2 (∥ c)", "relative_intensity": 21, "raman_active": false, "kinetic_energy": "O 85%, Ni 15%", "motion": "stretches Ni–O"}, {"frequency_cm-1": 658, "symmetry": "A1", "relative_intensity": null, "raman_active": true, "kinetic_energy": "O 79%, Ni 21%", "motion": "stretches Ni–O"}, {"frequency_cm-1": 680, "symmetry": "A1", "relative_intensity": null, "raman_active": true, "kinetic_energy": "O 85%, Ni 15%", "motion": "stretches Ni–O"}]}, "ground_state": {"method": "r²SCAN+U", "program": "dft", "energy_above_hull_meV_per_atom": 9, "magnetic_order": "ferromagnetic", "kind_of_order_is_decided_in_this_method": false}, "notes_on_the_results": {"notes": ["The second strongest line, at 476 cm⁻¹, is 93% as strong as the strongest, so a small error could make them change places.", "The Born charges, as means over directions and each element's atoms, are 2.79 for Sr, 2.28 for Ni and −1.88 for O. A line's dipole needn't follow from the mean Born charges, since their principal values run from 1.93 to 3.42 for Sr, from 1.11 to 4.62 for Ni and from −2.87 to −0.72 for O.", "The remaining notes are on the crystal's structure and ground state.", "The magnetic order is undecided, since the lowest states are too close to rank with confidence.", "The gap depends on the order: in r²SCAN+U and on the same k-points, another state, with opposed spins and no net moment, has a gap that is 0.07 eV wider."]}, "run_times": {"this_property": ["r²SCAN+U finite-difference Γ-point phonons with their ground state (26 atoms, 80 k-points, spin-polarised): 13 min on 16 vCPUs (AMD EPYC).", "r²SCAN+U single point with Berry-phase polarisation, 27 runs (26 atoms, 6×6×6 k-mesh, spin-polarised): 30 s to 2.7 min each on 16 vCPUs (AMD EPYC), summing to 50 min.", "HSE06 single point (26 atoms, 32 k-points, spin-polarised): 5.0 min on 16 vCPUs (AMD EPYC).", "HSE06 DFPT permittivity and Born charges with their ground state (26 atoms, 32 k-points, further k-points of its own for the field's response, spin-polarised): 9.7 min on 32 vCPUs (AMD EPYC).", "Together these used 23 vCPU-hours."]}}